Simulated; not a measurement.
{"formula": "K3TlF4", "space_group": "I4/mmm", "property": "effective masses", "method": {"name": "r²SCAN without spin–orbit coupling or phonons, as the bare bands' conductivity masses, averaged over each edge's carriers at 300 K", "program": "The DFT code and BoltzTraP2 26.3.1", "known_error": "Without spin–orbit coupling, masses in compounds of Tl, Pb, Bi, Po or At can be far off, and in our tests on two lead chalcogenides were about four times the measured ones or more."}, "notes": ["A carrier's mass is the harmonic mean over directions.", "The distance to the next band is the least at one k-point, among the states within 0.1 eV of the edge.", "Spin–orbit coupling on its heavy atoms can change the masses markedly.", "Coordinates of k are in the reciprocal axes of the conventional cell.", "The remaining notes are on the crystal's structure and ground state.", "Without spin–orbit coupling, the gap in r²SCAN of a halide of Tl or Pb is typically about 10% too narrow.", "With spin–orbit coupling a gap in r²SCAN is usually too narrow, so it needn't be nearer the real one than the gap without."], "values": {"electron_mass_mₑ": 0.93, "electron_masses_by_direction_mₑ": {"in the ab plane": 0.7, "along c": 2.7}, "electron_density_of_states_mass_mₑ": 3.0, "effective_density_of_conduction_states_at_300_K_per_cm3": 1.3e+20, "conduction_bottom_at": "zone-boundary point k = (0.5, 0, 0.5)", "distance_to_the_next_conduction_band_eV": 0.52, "hole_mass_mₑ": 0.8, "hole_masses_by_direction_mₑ": {"in the ab plane": 0.54, "along c": 19}, "hole_density_of_states_mass_mₑ": 1.9, "effective_density_of_valence_states_at_300_K_per_cm3": 6.7e+19, "valence_top_at": "zone-boundary point k = (0.5, 0.5, 0.5)", "distance_to_the_next_valence_band_eV": 2.35}, "structure": {"cell": {"a": 5.39, "c": 10.782}, "sites": [["K", "2a", 0, 0, 0], ["K", "4d", 0, 0.5, 0.25], ["Tl", "2b", 0, 0, 0.5], ["F", "4c", 0, 0.5, 0], ["F", "4e", 0, 0, 0.2429]], "relaxed_in": "r²SCAN", "starting_structure": "a calculated one from the Alexandria database"}, "ground_state": {"method": "r²SCAN", "program": "dft", "energy_above_hull_meV_per_atom": 15, "magnetic_order": "none"}, "run_times": {"this_property": ["r²SCAN single point with band energies (8 atoms, 75 k-points, bands at 46 k-points): 8 s on 4 vCPUs (Intel Xeon).", "r²SCAN single point with band energies, 4 runs (8 atoms, 75 k-points): from 6 s (bands at 254 k-points) to 8 s (bands at 320 k-points) on 16 vCPUs (Intel Xeon), summing to 29 s.", "BoltzTraP2, band interpolation and Boltzmann transport (8 atoms, 3 bands, 507 irreducible k-points): 7 s on 4 vCPUs (AMD EPYC).", "Together these used 8.7 vCPU-minutes."]}}